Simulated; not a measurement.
{"material": "amorphous SiO₂/largely crystalline HfO₂ with an oxide layer of 75% Ca and 25% W", "family": "dipole layers between amorphous silica and largely crystalline hafnia", "design": {"dopant": "W", "codopant": "Ca", "share": 75}, "added_cations_1e14_per_cm2": {"Ca": 5.44, "W": 1.81}, "method": "Learned potentials made this structure. NEP89 quenched the two films, and PET-MAD relaxed them, and then, with every mass set to 25 u, melted the middle of the stack at 5000 K, held it at 3200 K for 4.5 ps, cooled it to 1400 K in 9 ps and then to 100 K, and relaxed it. r²SCAN at 500 eV (PAW, Γ point, dipole correction) then relaxed it for up to 12 steps, towards 0.12 eV/Å. Atoms tagged 0 stayed where the potentials put them, and those tagged 2 moved as one body. The undoped stacks' and crystalline oxides' values were calculated beforehand in the DFT code, with the same PAW files. A threshold shift is the vacuum step of a blank, which is the same stack with a layer of HfO₂, less this stack's.", "check_against_measurements": "This method missed its check: for six elements, differences between mean shifts were 0.32 V off, where 0.25 was allowed and predicting no change gives 0.44. That supports a large change's direction, and not its size. The other quantities are unchecked. No measured shift was compared for Ca. No measured shift was compared for W.", "limits": "There is no silicon channel, gate metal or fixed charge, and the layer was put at the interface by hand. The potentials have no explicit long-range electrostatics. PET-MAD's energies favour large dipoles more than r²SCAN's do, so it probably exaggerates differences between layers. The slab's free faces can set its gap. The melt's height is fixed by an assumed volume for each oxide, which the added thickness mostly repeats.", "note": "This is one small glass. Its step scatters from glass to glass by 0.6 to 1.2 V, depending on the layer, so only the mean of many is a prediction. A state's shares are as the DFT code divides it among the atoms, and another division would give other shares.", "zero_of_the_shifts": "The blank only adds HfO₂ to HfO₂, which should shift nothing, yet its vacuum step lies 0.26 ± 0.05 V from that of the stack with no layer, for an unknown cause. So the zero of these shifts is unsure by about that much, and those from the blank were mostly more negative than the measured ones.", "threshold_shift_of_all_cells_V": {"mean": -0.67, "standard_error": 0.084, "cells": 128, "mean_from_the_stack_with_no_layer": -0.406}, "r2SCAN": {"vacuum_step_hafnia_less_silica_eV": -1.208, "slab_gap_eV": 3.281, "highest_filled_state_shares": {"Si": 0.02, "O": 0.94, "Hf": 0.01, "W": 0.0, "Ca": 0.04}, "lowest_empty_state_shares": {"Si": 0.01, "O": 0.37, "Hf": 0.06, "W": 0.55, "Ca": 0.01}, "threshold_shift_V": -0.633, "largest_force_left_eV_per_angstrom": 0.107, "dopants": {"Ca": {"effective_coordination_number": 4.78, "oxygen_bond_angstrom": 2.352, "share_of_its_oxygens_on_Si": 0.53, "share_of_its_oxygens_on_Hf": 0.32}, "W": {"effective_coordination_number": 4.5, "oxygen_bond_angstrom": 1.84, "share_of_its_oxygens_on_Si": 0.1, "share_of_its_oxygens_on_Hf": 0.6}}, "Si_O_Si_bridges": 44, "oxygens_on_one_Si": 8, "O_O_bonds": 0}, "structure_from_the_learned_potentials": {"cell_angstrom": [10.5, 10.5, 29.0], "elements": "Si O O O O Si Si O O O Si O Si O O Si Si O Si Si O O O O O O O Si O O Si O O O O O O O Si O Si Si O O Si O Si O O O O Si O O O O Si O O O Si O O Si O O Si O O Si Si Si O O O O Hf O O Hf Hf O O O O O Hf O O O O O Hf O O O Hf O O O O O O Hf O O Hf Hf Hf O O O O O Hf O O Hf Hf Hf O O Hf O O Hf O O O O Hf Hf O O Hf O Hf O Hf Hf O Hf Hf O W O Ca Ca O Ca O O O O W O Ca O O O O Ca O Ca", "tags": "11111010010010001101010101001101001111001001101010010010000111100101101111211121121112111212112221221111212212122111111222222121212211222212222211111111111111111111", "positions_angstrom": [[4.161, 3.986, 12.968], [6.758, 6.796, 11.487], [3.462, 9.4, 10.076], [7.322, 9.315, 11.999], [8.032, 4.861, 12.662], [1.683, 9.349, 5.796], [9.176, 6.876, 9.448], [3.358, 4.165, 8.392], [4.925, 0.256, 5.554], [8.452, 8.182, 10.039], [9.61, 0.079, 5.98], [5.833, 0.377, 8.02], [1.449, 0.504, 13.345], [0.012, 7.313, 8.672], [5.95, 8.423, 5.224], [5.747, 9.278, 8.29], [7.705, 2.374, 9.805], [2.763, 4.224, 12.19], [7.364, 8.308, 6.068], [4.935, 1.966, 10.667], [2.105, 6.207, 7.64], [0.035, 3.925, 11.907], [8.967, 1.576, 5.802], [5.316, 5.124, 12.945], [4.511, 8.769, 7.345], [5.875, 8.737, 9.811], [7.072, 8.589, 7.652], [4.584, 9.181, 5.751], [7.96, 1.169, 10.882], [3.838, 3.368, 14.404], [1.116, 0.447, 8.101], [5.476, 0.577, 11.35], [8.209, 4.13, 6.493], [3.106, 8.949, 5.073], [7.028, 6.746, 14.166], [1.138, 6.031, 12.748], [6.1, 2.644, 9.769], [1.966, 0.592, 11.773], [8.014, 2.541, 6.724], [8.266, 6.064, 8.393], [6.74, 5.876, 12.827], [0.682, 6.831, 7.268], [0.907, 7.991, 6.19], [1.728, 8.368, 11.246], [7.03, 8.239, 10.828], [1.533, 2.036, 8.086], [7.005, 0.416, 11.997], [8.243, 2.182, 8.296], [1.528, 5.058, 10.049], [2.145, 10.183, 7.108], [6.48, 2.259, 6.317], [2.037, 9.912, 10.693], [10.131, 0.107, 7.538], [10.202, 5.732, 6.612], [4.795, 2.767, 12.075], [7.892, 6.78, 5.899], [8.597, 5.654, 6.843], [3.987, 2.076, 7.126], [8.492, 9.428, 5.661], [9.492, 6.033, 10.806], [1.378, 4.902, 11.673], [3.515, 6.636, 9.81], [8.435, 3.695, 10.336], [5.31, 1.259, 6.758], [0.48, 10.253, 5.102], [3.602, 1.928, 9.75], [3.064, 2.584, 8.324], [1.009, 10.35, 9.562], [4.18, 7.818, 12.205], [2.675, 5.5, 8.959], [3.381, 7.905, 10.863], [9.108, 4.578, 11.474], [3.75, 10.493, 20.257], [9.637, 7.706, 14.884], [2.008, 9.254, 22.113], [8.843, 0.1, 18.242], [7.287, 9.118, 18.493], [6.085, 7.406, 17.926], [9.007, 9.254, 22.112], [3.722, 9.44, 18.189], [1.958, 6.718, 19.705], [3.759, 8.928, 23.926], [1.431, 7.833, 17.859], [7.122, 5.329, 16.581], [0.186, 0.458, 20.143], [2.004, 1.281, 21.912], [0.383, 4.271, 18.002], [3.928, 1.953, 18.169], [3.704, 5.427, 20.334], [5.507, 4.002, 22.112], [9.242, 3.018, 18.584], [9.008, 4.006, 22.115], [5.489, 6.533, 19.731], [2.866, 0.07, 14.078], [3.757, 1.235, 23.866], [0.256, 6.487, 23.876], [3.759, 10.367, 22.395], [7.221, 7.856, 20.062], [7.258, 6.486, 23.871], [2.009, 4.005, 22.11], [0.327, 8.061, 20.103], [7.225, 0.114, 20.261], [3.8, 7.749, 19.35], [5.339, 1.317, 19.75], [0.26, 3.676, 23.925], [1.828, 7.555, 14.904], [5.507, 7.781, 23.502], [0.257, 10.369, 22.396], [7.488, 4.306, 18.442], [7.256, 3.676, 23.927], [2.214, 5.306, 18.257], [0.257, 8.929, 23.925], [9.005, 1.282, 21.915], [3.871, 2.669, 20.466], [3.574, 3.884, 18.87], [9.106, 5.482, 18.302], [0.369, 5.76, 16.374], [8.772, 1.427, 19.73], [9.127, 6.792, 19.83], [9.007, 7.782, 23.502], [9.009, 6.533, 21.918], [3.759, 6.486, 23.874], [5.507, 2.53, 23.501], [5.505, 1.281, 21.915], [0.257, 1.236, 23.868], [2.191, 1.37, 19.861], [7.256, 8.927, 23.926], [0.213, 9.946, 13.422], [5.505, 6.529, 21.918], [1.043, 3.097, 16.607], [9.008, 2.53, 23.501], [2.007, 7.783, 23.506], [1.948, 0.014, 18.319], [7.33, 5.316, 20.197], [0.258, 5.121, 22.403], [5.508, 9.252, 22.11], [3.758, 5.119, 22.4], [7.258, 1.234, 23.872], [0.136, 9.432, 18.545], [7.258, 5.118, 22.4], [2.006, 6.533, 21.921], [2.008, 2.53, 23.498], [7.259, 10.368, 22.398], [3.757, 3.676, 23.926], [6.534, 6.961, 16.027], [1.546, 3.087, 19.258], [1.372, 3.987, 14.62], [3.737, 8.443, 14.322], [7.25, 8.684, 16.18], [1.995, 0.985, 16.165], [6.922, 2.512, 19.316], [1.044, 1.848, 14.117], [5.57, 10.241, 18.359], [4.849, 6.891, 15.628], [0.526, 7.547, 16.042], [9.077, 8.087, 18.232], [8.938, 9.918, 14.92], [3.745, 9.576, 16.322], [0.194, 9.493, 16.443], [5.403, 4.792, 18.537], [7.027, 0.839, 13.535], [4.78, 1.299, 13.984], [0.306, 5.46, 20.212], [10.498, 7.837, 12.676]]}, "structure_after_r2SCAN": {"cell_angstrom": [10.5, 10.5, 29.0], "elements": "Si O O O O Si Si O O O Si O Si O O Si Si O Si Si O O O O O O O Si O O Si O O O O O O O Si O Si Si O O Si O Si O O O O Si O O O O Si O O O Si O O Si O O Si O O Si Si Si O O O O Hf O O Hf Hf O O O O O Hf O O O O O Hf O O O Hf O O O O O O Hf O O Hf Hf Hf O O O O O Hf O O Hf Hf Hf O O Hf O O Hf O O O O Hf Hf O O Hf O Hf O Hf Hf O Hf Hf O W O Ca Ca O Ca O O O O W O Ca O O O O Ca O Ca", "tags": "11111010010010001101010101001101001111001001101010010010000111100101101111211121121112111212112221221111212212122111111222222121212211222212222211111111111111111111", "positions_angstrom": [[4.163, 3.915, 12.929], [6.764, 6.733, 11.384], [3.48, 9.405, 9.984], [7.29, 9.293, 11.988], [8.033, 4.825, 12.625], [1.683, 9.349, 5.796], [9.171, 6.885, 9.446], [3.358, 4.165, 8.392], [4.925, 0.256, 5.554], [8.453, 8.195, 10.029], [9.61, 0.079, 5.98], [5.833, 0.377, 8.02], [1.412, 0.61, 13.192], [0.012, 7.313, 8.672], [5.95, 8.423, 5.224], [5.747, 9.278, 8.29], [7.696, 2.373, 9.809], [2.815, 4.174, 12.059], [7.364, 8.308, 6.068], [4.927, 1.936, 10.679], [2.105, 6.207, 7.64], [0.054, 3.914, 11.858], [8.967, 1.576, 5.802], [5.331, 5.057, 12.889], [4.511, 8.769, 7.345], [5.866, 8.696, 9.793], [7.072, 8.589, 7.652], [4.584, 9.181, 5.751], [7.944, 1.17, 10.892], [3.766, 3.415, 14.393], [1.116, 0.447, 8.101], [5.477, 0.51, 11.223], [8.209, 4.13, 6.493], [3.106, 8.949, 5.073], [7.031, 6.811, 14.01], [1.19, 5.955, 12.762], [6.094, 2.674, 9.815], [2.028, 0.649, 11.659], [8.014, 2.541, 6.724], [8.266, 6.064, 8.393], [6.736, 5.841, 12.739], [0.682, 6.831, 7.268], [0.907, 7.991, 6.19], [1.823, 8.38, 11.254], [7.025, 8.216, 10.811], [1.533, 2.036, 8.086], [6.944, 0.395, 11.965], [8.243, 2.182, 8.296], [1.506, 5.08, 10.018], [2.145, 10.183, 7.108], [6.48, 2.259, 6.317], [2.074, 9.915, 10.644], [10.131, 0.107, 7.538], [10.202, 5.732, 6.612], [4.786, 2.636, 12.14], [7.892, 6.78, 5.899], [8.597, 5.654, 6.843], [3.987, 2.076, 7.126], [8.492, 9.428, 5.661], [9.504, 6.039, 10.802], [1.406, 4.866, 11.628], [3.537, 6.623, 9.801], [8.463, 3.692, 10.299], [5.31, 1.259, 6.758], [0.48, 10.253, 5.102], [3.605, 1.936, 9.744], [3.064, 2.584, 8.324], [0.999, 10.296, 9.538], [4.296, 7.877, 12.126], [2.675, 5.5, 8.959], [3.454, 7.928, 10.805], [9.125, 4.573, 11.441], [3.913, 10.746, 20.032], [9.658, 7.881, 14.82], [2.177, 9.522, 21.917], [9.004, 0.352, 18.064], [7.463, 9.349, 18.293], [6.324, 7.594, 17.77], [9.175, 9.522, 21.915], [3.898, 9.751, 17.933], [2.152, 6.983, 19.493], [3.927, 9.196, 23.73], [1.624, 8.127, 17.63], [7.219, 5.513, 16.402], [0.361, 0.711, 19.948], [2.172, 1.55, 21.715], [0.522, 4.538, 17.851], [4.14, 2.213, 17.991], [3.856, 5.717, 20.14], [5.676, 4.271, 21.916], [9.407, 3.303, 18.492], [9.177, 4.274, 21.919], [5.652, 6.797, 19.548], [2.78, 0.205, 14.011], [3.925, 1.503, 23.67], [0.425, 6.756, 23.68], [3.927, 10.635, 22.199], [7.416, 8.14, 19.885], [7.426, 6.754, 23.675], [2.177, 4.274, 21.914], [0.508, 8.319, 19.891], [7.383, 0.387, 20.082], [3.985, 8.033, 19.08], [5.52, 1.568, 19.564], [0.428, 3.944, 23.729], [1.818, 7.879, 14.636], [5.676, 8.05, 23.306], [0.425, 10.637, 22.2], [7.638, 4.56, 18.266], [7.424, 3.944, 23.731], [2.383, 5.561, 18.063], [0.425, 9.198, 23.729], [9.174, 1.55, 21.719], [4.032, 2.924, 20.285], [3.746, 4.139, 18.693], [9.251, 5.746, 18.095], [0.565, 6.016, 16.225], [8.928, 1.677, 19.553], [9.292, 7.044, 19.633], [9.175, 8.05, 23.306], [9.177, 6.802, 21.721], [3.927, 6.754, 23.678], [5.675, 2.799, 23.305], [5.673, 1.549, 21.719], [0.425, 1.504, 23.672], [2.36, 1.63, 19.667], [7.424, 9.196, 23.73], [0.188, 10.034, 13.192], [5.674, 6.797, 21.722], [1.001, 3.292, 16.45], [9.176, 2.799, 23.305], [2.175, 8.051, 23.309], [2.11, 0.285, 18.094], [7.505, 5.588, 20.011], [0.426, 5.389, 22.206], [5.677, 9.521, 21.913], [3.927, 5.388, 22.204], [7.426, 1.503, 23.676], [0.3, 9.7, 18.364], [7.426, 5.386, 22.204], [2.174, 6.802, 21.724], [2.176, 2.799, 23.301], [7.427, 10.637, 22.202], [3.926, 3.945, 23.729], [6.633, 7.157, 15.854], [1.736, 3.346, 19.052], [1.354, 4.114, 14.46], [3.825, 8.635, 14.167], [7.339, 8.883, 15.974], [1.836, 1.205, 15.961], [7.088, 2.749, 19.084], [0.927, 1.952, 13.937], [5.76, 10.483, 18.178], [4.917, 7.142, 15.568], [0.614, 7.803, 15.89], [9.266, 8.334, 18.016], [8.95, 10.11, 14.679], [4.104, 10.032, 16.063], [0.301, 9.764, 16.247], [5.568, 5.051, 18.399], [6.956, 0.819, 13.508], [4.793, 1.293, 14.409], [0.481, 5.724, 20.0], [10.615, 7.842, 12.66]]}, "run_times": ["melt and quench of 2 cells with the learned potential PET-MAD, 64 runs (164 atoms): 2,000 to 4,723 s each on 4 vCPUs (AMD EPYC, Intel Xeon).", "r²SCAN relaxation, 128 runs (164 atoms): 108 to 701 s each on 16 vCPUs (AMD EPYC, Intel Xeon).", "HSE06 single point, 4 runs (164 atoms): 412 to 460 s each on 16 vCPUs (AMD EPYC)."]}